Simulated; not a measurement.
{"formula": "Ti4C3S", "space_group": "P6_3/mmc", "property": "plasma frequency and Fermi velocity", "method": {"name": "r²SCAN", "program": "The DFT code and BoltzTraP2 26.3.1", "known_error": "In our tests on 28 metals, its plasma frequencies missed the measured ones by 13% in the median and were mostly too high, most of all in the magnets Fe and FeSn, at 1.7 and 2.6 times the measured."}, "notes": ["BoltzTraP2 interpolated the bands from 255 irreducible k-points. The sums over the Fermi surface are at 300 K, without spin–orbit coupling. The plasma frequency is Drude's, unscreened. All electrons are taken to have one mean free path λ, which isn't calculated. Correlations that make electrons heavier are left out."], "structure": {"cell": {"a": 3.14, "c": 21.154}, "sites": [["Ti", "4e", 0, 0, 0.168], ["Ti", "4f", "1/3", "2/3", 0.0561], ["C", "2a", 0, 0, 0], ["C", "4f", "1/3", "2/3", 0.6182], ["S", "2c", "1/3", "2/3", 0.25]], "relaxed_in": "r²SCAN", "starting_structure": "a calculated one from the Open Quantum Materials Database"}, "values": {"plasma_frequency_eV": 2.07, "rms_fermi_velocity_1e5_m_per_s": 3.19, "resistivity_times_mean_free_path_1e-16_ohm_m2": 38.3, "lowest_plasma_frequency_eV": 2.06, "highest_plasma_frequency_eV": 2.1, "resistivity_times_mean_free_path_along_best_axis_1e-16_ohm_m2": 37.9, "resistivity_times_mean_free_path_along_worst_axis_1e-16_ohm_m2": 39.1}, "ground_state": {"method": "r²SCAN", "program": "dft", "energy_above_hull_meV_per_atom": 11, "magnetic_order": "none"}, "notes_on_the_results": {"notes": ["The plasma frequency is 2.06 eV in the ab plane and 2.10 along c, with a root mean square of 2.07. On their own k-mesh, these sums have 0.18 states per eV and atom at the Fermi level.", "The resistivity times λ is 37.9 × 10⁻¹⁶ Ω m² in the ab plane and 39.1 along c, with a harmonic mean of 38.3."]}, "run_times": {"this_property": ["r²SCAN single point with band energies, 5 runs (16 atoms, 294 k-points): from 9 s (bands at 54 k-points) to 20 s (bands at 320 k-points) on 16 vCPUs (AMD EPYC), summing to 77 s.", "BoltzTraP2, band interpolation and Boltzmann transport, 3 runs (16 atoms, 7 bands): from 3 s (54 irreducible k-points) to 4 s (255 irreducible k-points) on 4 vCPUs (AMD EPYC), summing to 10 s.", "Together these used 21 vCPU-minutes."]}}